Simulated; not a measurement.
{"formula": "GdPt2", "space_group": "Fd-3m", "property": "relaxed structure and ground state", "method": {"name": "r²SCAN+rVV10", "program": "dft", "spin_orbit_shift_from": {"band gap": "r²SCAN+rVV10+SOC", "formation energy": "r²SCAN+rVV10+SOC"}, "in_general": "The crystal is relaxed with density functional theory in a plane-wave PAW code, using r²SCAN+rVV10, with spin. That is r²SCAN, a meta-GGA functional, with the nonlocal rVV10 term for dispersion forces. DFT starts from a learned potential's guess (PET-MAD or PET-OMat) where that lies near the starting structure, and from the starting structure too where the guess goes far. A few collinear magnetic orders are tried wherever a moment survives, and the relaxation keeps the starting symmetry unless such an order lowers it. All this is at 0 K, for perfectly ordered crystals, without zero-point energy, spin–orbit coupling or a Hubbard U."}, "caution": "Some of these results are doubtful; see the notes after them.", "structure": {"origin_choice": 2, "cell": {"a": 7.643}, "sites": [["Gd", "8a", 0.125, 0.125, 0.125], ["Pt", "16d", 0.5, 0.5, 0.5]], "relaxed_in": "r²SCAN+rVV10", "starting_structure": "a measured one from the Crystallography Open Database", "before_relaxation": {"space_group": "Fd-3m", "origin_choice": 2, "cell": {"a": 7.634}, "sites": [["Gd", "8a", 0.125, 0.125, 0.125], ["Pt", "16d", 0.5, 0.5, 0.5]]}}, "values": {"volume_Å3_per_atom": 18.61, "density_g_per_cm3": 16.29, "formation_energy_eV_per_atom": -1.142, "cohesive_energy_eV_per_atom": 6.65, "band_gap_eV": 0.0, "formation_energy_with_spin_orbit_eV_per_atom": -1.128, "band_gap_with_spin_orbit_eV": 0.0, "magnetic_order": "ferromagnetic", "net_spin_moment_μB_per_formula_unit": 7.14, "largest_atomic_spin_moment_μB": 7.1}, "measured": ["Measured at an unlisted temperature: a = 7.634 Å (Journal of Physics F 6, 1125, 1976; COD 1522996). The relaxed volume is 0.3% larger."], "notes_on_the_results": {"notes": ["Relaxed GdPt₂: space group Fd-3m, 6 atoms in the primitive cell, 18.61 Å³ per atom, 16.29 g/cm³", "Neighbours: Gd has 12 Pt at 3.17 Å and 4 Gd at 3.31 Å. Pt has 6 Pt at 2.70 Å and 6 Gd at 3.17 Å [icosahedron].", "Formation energy: −1.142 eV per atom, from ferromagnetic hcp Gd (space group P6_3/mmc) and fcc Pt (space group Fm-3m).", "Cohesive energy: 6.65 eV per atom, from free atoms. The elements' own are Gd 4.29, Pt 6.12. The calculated values leave out spin–orbit coupling.", "Magnetism: undecided, since the lowest states are too close to rank with confidence. One has opposed spins and no net moment, and the results here are for another, which is ferromagnetic, with a net moment of 7.14 μB per formula unit (μ₀M = 1.490 T). The moments within atomic spheres, whose radii are about 0.4 of each atom's shortest bond and so grow with it, are Gd 7.10, Pt −0.06 μB.", "This is the lowest state found from five collinear starts. On the structure relaxed from parallel spins, rougher runs with fewer k-points give the states these energies in meV per Gd, by the share of Gd–Gd pairs that are opposed: parallel, 0; 3/4 at 3.31 Å, +4.3; 1/4 at 3.31 Å, +5.4; half at 3.31 Å, +7.1; all at 3.31 Å, +12.1. With the full k-points, and relaxed only where that promised a gain, the best other state lies 1.3 meV per Gd higher.", "Band gap (r²SCAN+rVV10): none, so it is a metal. The density of states at the Fermi level, averaged over about 0.1 eV, is 0.47 per eV per atom. Its spin polarisation is 15%, in favour of the majority spin.", "In r²SCAN+rVV10 it is a metal with spin–orbit coupling and without it. The coupling lowers the density of states at the Fermi level by 0.05 per eV per atom, to 0.42.", "Spin moments in μB with the coupling (and without it, on the same k-mesh), started from the ground state's own along c: Gd 7.07 (7.11), net 7.12 (7.17) per formula unit. Orbital moments aren't counted.", "In r²SCAN+rVV10 the coupling raises the formation energy by 0.014 eV per atom, to −1.128."], "on_the_method": {"caveats": ["The calculated values leave out spin–orbit coupling."]}}, "run_times": {"this_calculation": ["r²SCAN+rVV10 single point, 7 runs (6 atoms, spin-polarised): from 9 s (7×7×7 k-mesh, light settings) to 20 s (1,024 k-points) on 4 vCPUs, summing to 80 s.", "r²SCAN+rVV10 single point, 4 runs (12 atoms, spin-polarised): from 7 s (256 k-points, light settings) to 31 s (512 k-points) on 16 vCPUs, summing to 60 s.", "r²SCAN+rVV10 relaxation (6 atoms, 7×7×7 k-mesh, spin-polarised, 5 steps): 9 s on 16 vCPUs (Intel Xeon).", "r²SCAN+rVV10 single point with band energies (6 atoms, 1,024 k-points, bands at 72 k-points, spin-polarised): 8 s on 16 vCPUs (AMD EPYC).", "r²SCAN+rVV10 single point with density of states (6 atoms, 6×6×6 k-mesh, 12×12×12 k-mesh for the density of states, spin-polarised): 17 s on 4 vCPUs (Intel Xeon).", "r²SCAN+rVV10+SOC single point with density of states (6 atoms, 6×6×6 k-mesh, 12×12×12 k-mesh for the density of states): 2.4 min on 16 vCPUs (Intel Xeon).", "Together these used 65 vCPU-minutes."]}}